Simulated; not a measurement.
{"formula": "La3Rh2B2N3", "space_group": "I4/mmm", "property": "relaxed structure and formation energy", "method": {"name": "r²SCAN", "program": "dft", "known_error": "On compounds other than oxides and halides in our tests, it missed measured formation enthalpies by 0.06 eV per atom and volumes by 1.6% on average. Its competing phases and elements may have used any of our builds. Put on one zero, their energies agreed within 0.13 meV per atom in nine of ten, but about one magnetic run in fifty ended in another state."}, "notes": ["A learned potential took the relaxation's first steps, and DFT finished it. No distortion of lower symmetry was looked for, except any that an order of spins or orbitals brings, so the crystal may be unstable against one.", "The hull is built from a list of measured and predicted phases of these elements, in the same method. Most of those were relaxed by a learned potential and then loosely by DFT, which in a few left the potential's cell as it was.", "In our tests the cohesive energies of 22 transition metals missed by 0.4 eV per atom on average, and a compound carries its elements' errors in proportion.", "The states at the Fermi level are averaged over about 0.1 eV.", "A label such as La1 counts that element's sites, in the structure's order.", "Our list of phases has no other structure of this formula, so none was compared."], "values": {"formation_energy_eV_per_atom": -1.31, "energy_above_hull_meV_per_atom": 0, "cohesive_energy_eV_per_atom": 6.25, "band_gap_eV": 0.0, "states_at_fermi_level_per_eV_per_atom": 0.2, "unenhanced_sommerfeld_coefficient_mJ_per_K2_per_mol_of_atoms": 0.48, "density_g_per_cm3": 7.61, "volume_Å3_per_atom": 14.98, "magnetic_order": "none", "dimensions_of_bonding": 3, "is_polar": false, "nearest_neighbours_Å": {"B–N": 1.46, "Rh–B": 2.21, "La–N": 2.51}, "neighbours": {"La1": "6 N (2 at 2.51 and 4 at 2.72 Å) and 12 La (8 at 3.74 and 4 at 3.85 Å) [LaN₆ octahedron]", "La2": "5 N (1 at 2.57 and 4 at 2.72 Å), 5 B (4 at 3.06 and 1 at 3.58 Å), 4 Rh at 3.15 Å and 8 La (4 at 3.74 and 4 at 3.85 Å)", "Rh": "4 B at 2.21 Å, 4 Rh at 2.72 Å and 4 La at 3.15 Å [RhB₄ tetrahedron, angles 104 to 121°]", "B": "1 N at 1.46 Å and 4 Rh at 2.21 Å", "N1": "6 La (2 at 2.57 and 4 at 2.72 Å)", "N2": "1 B at 1.46 Å and 5 La (1 at 2.51 and 4 at 2.72 Å)"}, "lowest_mixture_of_other_formulas": [{"formula": "LaRhBN", "space_group": "P4/nmm", "share_of_atoms": 0.8, "formation_energy_eV_per_atom": -1.248, "structure_is_from": "OQMD"}, {"formula": "LaN", "space_group": "I4mm", "share_of_atoms": 0.2, "formation_energy_eV_per_atom": -1.531, "structure_is_from": "our own calculations"}], "energy_above_that_mixture_meV_per_atom": -5}, "structure": {"cell": {"a": 3.847, "c": 20.245}, "sites": [["La", "2a", 0, 0, 0], ["La", "4e", 0, 0, 0.373], ["Rh", "4d", 0, 0.5, 0.25], ["B", "4e", 0, 0, 0.1962], ["N", "2b", 0, 0, 0.5], ["N", "4e", 0, 0, 0.124]], "relaxed_in": "r²SCAN", "before_relaxation": {"source": "a calculated one from the Open Quantum Materials Database", "space_group": "I4/mmm", "cell": {"a": 3.848, "c": 20.27}, "sites": [["La", "2a", 0, 0, 0], ["La", "4e", 0, 0, 0.3734], ["Rh", "4d", 0, 0.5, 0.25], ["B", "4e", 0, 0, 0.1956], ["N", "2b", 0, 0, 0.5], ["N", "4e", 0, 0, 0.1234]]}}, "notes_on_the_results": {"notes": ["Through its 6 N, La1 shares edges with 12 La, and corners with 4 La (La–N–La 180°). Through its 5 N, La2 shares edges with 8 La, and corners with 5 La (La–N–La 177 to 180°). That count leaves out Rh and B.", "The formation energy is relative to double hcp La, fcc Rh, α-rhombohedral B and N₂ molecules.", "The LaN in the mixture lies 12 meV per atom below a measured form, which is in space group Fm-3m (COD 1537959).", "The relaxed crystal is itself among the listed phases, one from OQMD.", "No lower state came from starting with parallel spins.", "Its electrons could fill whole bands, but these overlap the next by at least 1.51 eV."]}, "run_times": {"relaxation_and_ground_state": ["The learned potential PET-MAD, first guess at the structure, which DFT may not use (10 atoms): 13 s on 4 vCPUs (AMD EPYC).", "r²SCAN single point, 5 runs (10 atoms): from 7 s (243 k-points, light settings) to 18 s (675 k-points) on 4 vCPUs (AMD EPYC), summing to 61 s.", "r²SCAN relaxation (10 atoms, 256 k-points, 5 steps): 18 s on 4 vCPUs (AMD EPYC).", "r²SCAN relaxation (10 atoms, 675 k-points, 4 steps): 12 s on 16 vCPUs (AMD EPYC).", "r²SCAN single point with band energies (10 atoms, 288 k-points, bands at 157 k-points): 9 s on 16 vCPUs (AMD EPYC).", "Together these used 12 vCPU-minutes."]}}